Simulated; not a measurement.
{"formula": "NaSi3BO8", "space_group": "P-1", "property": "relaxed structure and ground state", "method": {"name": "r²SCAN+D3", "program": "dft", "in_general": "The crystal is relaxed with density functional theory in a plane-wave PAW code, using r²SCAN+D3, with spin. That is r²SCAN, a meta-GGA functional, with the D3(BJ) correction for dispersion forces. DFT starts from a learned potential's guess (PET-MAD or PET-OMat) where that lies near the starting structure, and from the starting structure too where the guess goes far. A few collinear magnetic orders are tried wherever a moment survives, and the relaxation keeps the starting symmetry unless such an order lowers it. All this is at 0 K, for perfectly ordered crystals, without zero-point energy, spin–orbit coupling or a Hubbard U. D3 adds an attraction between pairs of atoms, whose strength goes by their elements and their numbers of neighbours. It is used with Becke–Johnson damping and without its three-body term. D4 has one, but its pair terms differ too, since they depend on charges and have other fitted numbers. In the binding between layers, chains or molecules, that difference outweighed the triples in about half of 38 crystals that we compared. For some elements the pairs' strength can change abruptly with the number of neighbours, which put steps of up to 75 meV per atom in the energies of their measured crystals as we scaled the cells. Such steps turned up with Cr, Mn, Fe, Co, Ni, Ge, Mo, Tc, Ru, Pd, In, Sn, W, Re, Tl and Pb, though seldom with some of them."}, "values": {"volume_Å3_per_atom": 11.15, "density_g_per_cm3": 2.82, "formation_energy_eV_per_atom": -2.889, "band_gap_eV": 6.09, "least_direct_gap_eV": 6.2, "magnetic_order": "none"}, "structure": {"cell": {"a": 6.797, "b": 7.154, "c": 7.41, "alpha": 115.68, "beta": 100.58, "gamma": 106.96}, "sites": [["Na", "2i", 0.1314, 0.2627, 0.2467], ["Si", "2i", 0.2095, 0.8161, 0.1962], ["Si", "2i", 0.3191, 0.8003, 0.6004], ["Si", "2i", 0.3536, 0.5428, 0.8164], ["B", "2i", 0.2216, 0.1714, 0.853], ["O", "2i", 0.0032, 0.1419, 0.8727], ["O", "2i", 0.2013, 0.7073, 0.3484], ["O", "2i", 0.2134, 0.9402, 0.7536], ["O", "2i", 0.2349, 0.6487, 0.9805], ["O", "2i", 0.271, 0.2739, 0.7268], ["O", "2i", 0.2744, 0.5658, 0.6062], ["O", "2i", 0.3827, 0.3142, 0.0757], ["O", "2i", 0.4181, 0.0636, 0.3271]], "relaxed_in": "r²SCAN+D3", "starting_structure": "a measured one from the Crystallography Open Database", "before_relaxation": {"space_group": "P-1", "cell": {"a": 6.808, "b": 7.206, "c": 7.439, "alpha": 115.3, "beta": 100.71, "gamma": 106.94}, "sites": [["Na", "2i", 0.133, 0.2657, 0.2507], ["Si", "2i", 0.2097, 0.8155, 0.1962], ["Si", "2i", 0.3203, 0.8046, 0.601], ["Si", "2i", 0.3544, 0.5492, 0.8202], ["B", "2i", 0.2215, 0.1737, 0.8505], ["O", "2i", 0.0037, 0.144, 0.8714], ["O", "2i", 0.206, 0.7088, 0.3492], ["O", "2i", 0.2116, 0.9438, 0.746], ["O", "2i", 0.2336, 0.651, 0.9812], ["O", "2i", 0.2733, 0.2833, 0.7303], ["O", "2i", 0.2757, 0.5744, 0.6118], ["O", "2i", 0.3829, 0.309, 0.0718], ["O", "2i", 0.4171, 0.0601, 0.3241]]}}, "measured": ["Measured at an unlisted temperature: a = 6.808 Å, b = 7.206 Å, c = 7.439 Å, α = 115.30°, β = 100.71° and γ = 106.94° (Fleet, American Mineralogist 77, 76, 1992; COD 9001401). The relaxed volume is 1.6% smaller. In the measured cell, the relaxed fractional coordinates put every atom within 0.08 Å of its measured place."], "notes_on_the_results": {"notes": ["Relaxed NaSi₃BO₈: space group P-1, 26 atoms in the primitive cell, 11.15 Å³ per atom, 2.82 g/cm³", "Neighbours: Na has 7 O (5 at 2.34 to 2.44 and 2 at 2.80 to 2.85 Å) [1 more O at 3.12 Å]. Si1, Si2 and Si3 have 4 O at 1.59 to 1.65 Å [SiO₄ tetrahedron, angles 103 to 114°]. B has 4 O (1 at 1.45, 1 at 1.47 and 2 at 1.48 Å). O1 has 1 B at 1.48 Å, 1 Si at 1.60 Å (B–O–Si 143°) and 2 Na at 2.41 and 2.44 Å. O2 and O8 have 2 Si at 1.61 to 1.62 Å (136 to 146° apart) and 1 Na at 2.80 to 2.85 Å. O3 and O7 have 1 B at 1.47 to 1.48 Å, 1 Si at 1.59 to 1.61 Å (B–O–Si 135 to 138°) and 1 Na at 2.34 to 2.37 Å. O4 has 2 Si at 1.61 and 1.62 Å (159° apart). O5 has 1 B at 1.45 Å and 1 Si at 1.61 Å (B–O–Si 124°). O6 has 2 Si at 1.64 and 1.65 Å (128° apart) and 1 Na at 2.36 Å. The shortest Na–B distance is 2.92 Å, Si–Si 2.95 Å, Na–Si 3.23 Å and Na–Na 3.53 Å.", "Formation energy: −2.889 eV per atom, from bcc Na (space group Im-3m), Si (space group Fd-3m), α-rhombohedral B (space group R-3m) and O₂ molecules.", "Magnetism: no moments survive from a start with parallel spins.", "Band gap (r²SCAN+D3): 6.09 eV, indirect, from the zone-boundary point k = (0.5, −0.5, 0) to Γ. The least direct gap is 6.20 eV, at Γ. Here k is in the reciprocal axes of the conventional cell."]}, "run_times": {"this_calculation": ["The learned potential PET-MAD, first guess at the structure, which DFT may not use (26 atoms): 19 s on 4 vCPUs (Intel Xeon).", "r²SCAN+D3 single point, 2 runs (26 atoms): 8 s (36 k-points, spin-polarised) and 11 s (150 k-points) on 16 vCPUs (Intel Xeon).", "r²SCAN+D3 relaxation (26 atoms, 36 k-points, 6 steps): 13 s on 16 vCPUs (Intel Xeon).", "r²SCAN+D3 single point with band energies, 2 runs (26 atoms, 36 k-points): 11 s (bands at 154 k-points) and 14 s (bands at 29 k-points) on 16 vCPUs (Intel Xeon).", "s-dftd3, D3 dispersion energies at several volumes (26 atoms): 2 s on 4 vCPUs (AMD EPYC).", "Together these used 17 vCPU-minutes."]}}